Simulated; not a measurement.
{"formula": "MgVP4O12", "space_group": "C2/c", "property": "orbital make-up of the electronic states", "method": {"name": "r²SCAN+U (U = 1 eV on V), with Löwdin's projections of the states", "program": "our DFT code", "known_error": "In our tests on eleven compounds of Cr to Ni, VASP's U, which acts on other orbitals than our DFT code's, gave the d states 1 to 9 points more of the valence edge, in one made the lowest empty state another band's, and moved the d states' centre up by up to 0.4 eV and the anion's p down by up to 0.6 in the five where those were compared, while another choice of orbitals often changes a share by 10 to 60% of itself."}, "notes": ["Our DFT code projects the states on free atoms' orbitals, made orthogonal by Löwdin's method, and our own script averages over energy, so counts and shares are approximate.", "A shell's centre is the mean energy of the middle 80% of its filled states, over all its element's atoms, and its marks are the means around their 10% and 90% points. Its count includes its share of the bonds, so a formally empty shell has one too.", "Energies are from the valence-band top, and states are counted down to −12 eV. A shell may have gaps between its marks, so its centre is a mean and needn't be a level. Weight in a distant band can pull a mark far out, and the centre too.", "The U lowers the filled states of the shell that it acts on and raises the empty ones, so these figures depend on its size.", "The shares of the highest filled and the lowest empty state are means over any states that are degenerate with them. Those within 0.3 eV can differ, since a flatter band nearby can outweigh that state.", "The remaining notes are on the crystal's structure and ground state.", "In our tests on oxides, the gap in r²SCAN with a U missed measured ones by 0.5 eV on average, and was about as often too wide as too narrow.", "r²SCAN+U can choose the wrong magnetic order, or give one to a crystal that really has none."], "caution": "Some of these results are doubtful; see the notes after them.", "values": {"filled_shells": {"V 3d": {"electrons_per_atom": 3.5, "centre_eV": -0.92, "lower_mark_eV": -6.5, "upper_mark_eV": -0.1}, "P 3p": {"electrons_per_atom": 0.9, "centre_eV": -8.32, "lower_mark_eV": -11.3, "upper_mark_eV": -5.1}, "O 2p": {"electrons_per_atom": 4.8, "centre_eV": -6.21, "lower_mark_eV": -9.3, "upper_mark_eV": -4.1}}, "shares_within_0.3_eV_of_the_valence_band_top_percent": {"V 3d": 89, "O 2p": 8, "P 3p": 1, "the rest": 1}, "shares_within_0.3_eV_of_the_conduction_band_bottom_percent": {"O 2p": 5, "P 3p": 1, "V 3d": 1, "the rest": 93}, "shares_of_the_highest_filled_state_percent": {"V 3d": 88, "O 2p": 10, "the rest": 1}, "shares_of_the_lowest_empty_state_percent": {"O 2p": 4, "P 3p": 1, "the rest": 95}, "other_spins_edge_below_the_valence_band_top_eV": 3.63, "other_spins_edge_above_the_conduction_band_bottom_eV": 0.09, "top_and_bottom_have_opposite_spins": false}, "structure": {"cell": {"a": 11.82, "b": 8.289, "c": 10.165, "beta": 119.17}, "sites": [["Mg", "4e", 0, 0.5489, 0.25], ["V", "4c", 0.25, 0.25, 0], ["P", "8f", 0.01, 0.2397, 0.479], ["P", "8f", 0.1967, 0.0105, 0.6933], ["O", "8f", 0.0279, 0.379, 0.4021], ["O", "8f", 0.0443, 0.2641, 0.9152], ["O", "8f", 0.0757, 0.1067, 0.1439], ["O", "8f", 0.1454, 0.1483, 0.5671], ["O", "8f", 0.1995, 0.423, 0.8236], ["O", "8f", 0.2309, 0.0759, 0.8424]], "relaxed_in": "r²SCAN+U (U = 1 eV on V)", "starting_structure": "a calculated one from the Materials Project"}, "ground_state": {"method": "r²SCAN+U", "program": "our DFT code", "energy_above_hull_meV_per_atom": 8, "magnetic_order": "ferromagnetic", "kind_of_order_is_decided_in_this_method": false}, "notes_on_the_results": {"notes": ["What a shell has below the lowest energy that is counted, as in the 2s bands of N, O and F, is left out, so its count can be short. That limit may run through a band here, so the marks and centres of P 3p may depend on it.", "The rest of the states lies in shells that aren't named, such as most elements' outer s, or in no orbital, as between the atoms. At the conduction-band bottom it is so large that the named shells are a poor description. Most metals' empty p shells aren't projected on, so their neighbours' counts and shares take in part of that weight.", "The remaining notes are on the crystal's structure and ground state.", "The magnetic order is undecided, since the lowest states are too close to rank with confidence."]}, "run_times": {"this_property": ["Our DFT code, r²SCAN+U single point with density of states (36 atoms, 4×4×4 k-mesh, 9×9×9 k-mesh for the density of states, spin-polarised): 4.5 min on 16 vCPUs (AMD EPYC)."]}}